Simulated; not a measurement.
{"formula": "Rb6Si2O7", "space_group": "P2_1/c", "property": "Seebeck coefficient against doping and temperature", "of": {"carriers": "holes"}, "method": {"name": "Boltzmann equation at a constant relaxation time, on r²SCAN's bands with spin–orbit coupling", "program": "The DFT code and BoltzTraP2 26.3.1", "known_error": "In our only tests with gaps over 1 eV in r²SCAN, on three oxides and TiCoSb, whose gaps reach 2.2 eV, it fell short of all 14 measured coefficients, typically by a third. Our checks add no k-points between the lines that a note describes, so a value can occasionally be off by several times what they show, above all where many bands cross near an edge, as in a supercell."}, "notes": ["Each mass is that of one parabolic band with as many holes and the same conductivity or Seebeck coefficient.", "The values without an axis are for grains of all orientations side by side. In so low a symmetry the axes are the conductivity's principal ones, which are found anew at each doping and temperature.", "While one sign of carrier conducts, the coefficient depends on how the relaxation time changes with energy, and not on its length. The second set of values has scattering in proportion to the density of states, which in doped crystals missed measurements by more, nearly always falling short, and sometimes had the wrong sign.", "The highest power factor is sought among the dopings of 10¹⁷ to 10²¹ per cm³ that give the coefficient the carriers' own sign, and leave the Fermi level within 0.5 eV of the gap.", "Doping only moves the Fermi level in the static crystal's bands, which is crude at 10²¹ per cm³. Phonon drag and polarons are left out, and whether the crystal can be so doped or so heated isn't calculated.", "The remaining notes are on the crystal's structure and ground state.", "The gap in r²SCAN is typically 20 to 30% too narrow, by our tests."], "caution": "Some of these results are doubtful; see the notes after them.", "structure": {"cell": {"a": 6.755, "b": 9.21, "c": 11.32, "beta": 125.57}, "sites": [["Rb", "4e", 0.1089, 0.2226, 0.2239], ["Rb", "4e", 0.293, 0.5257, 0.0458], ["Rb", "4e", 0.4801, 0.1477, 0.0915], ["Si", "4e", 0.1666, 0.6316, 0.6234], ["O", "2a", 0, 0, 0], ["O", "4e", 0.0039, 0.2234, 0.4346], ["O", "4e", 0.2296, 0.5779, 0.7789], ["O", "4e", 0.4116, 0.6555, 0.6288]], "relaxed_in": "r²SCAN", "starting_structure": "a measured one from the Crystallography Open Database"}, "values": {"net_doping_per_cm3": [1e+18, 1e+19, 1e+20, 1e+21], "seebeck_coefficient_microvolt_per_K": {"300 K": [679, 481, 285, 105], "600 K": [749, 551, 353, 156], "900 K": [783, 585, 386, 186]}, "seebeck_coefficient_with_scattering_by_density_of_states_microvolt_per_K": {"300 K": [620, 422, 226, 49], "600 K": [703, 504, 306, 110], "900 K": [747, 548, 350, 151]}, "seebeck_coefficient_by_axis_microvolt_per_K": {"best conducting": {"300 K": [682, 484, 288, 106], "600 K": [749, 550, 352, 154], "900 K": [780, 582, 383, 183]}, "second": {"300 K": [680, 482, 287, 109], "600 K": [753, 555, 356, 160], "900 K": [786, 588, 389, 190]}, "third": {"300 K": [660, 462, 266, 83], "600 K": [739, 540, 342, 149], "900 K": [784, 586, 387, 191]}}, "conductivity_over_relaxation_time_1e18_per_ohm_m_s": {"300 K": [0.0055, 0.055, 0.53, 4.1], "600 K": [0.0029, 0.029, 0.29, 2.4], "900 K": [0.0017, 0.017, 0.17, 1.5]}, "conductivity_over_relaxation_time_by_axis_1e18_per_ohm_m_s": {"best conducting": {"300 K": [0.008, 0.08, 0.78, 6.3], "600 K": [0.0044, 0.044, 0.43, 3.5], "900 K": [0.0026, 0.026, 0.25, 2.2]}, "second": {"300 K": [0.0064, 0.064, 0.62, 4.9], "600 K": [0.0035, 0.035, 0.35, 2.9], "900 K": [0.0021, 0.021, 0.21, 1.8]}, "third": {"300 K": [0.002, 0.02, 0.19, 1.3], "600 K": [0.00093, 0.0093, 0.09, 0.71], "900 K": [0.00054, 0.0054, 0.053, 0.45]}}, "fermi_level_below_the_valence_band_top_eV": {"300 K": [-0.14, -0.08, -0.02, 0.06], "600 K": [-0.36, -0.24, -0.12, 0.01], "900 K": [-0.6, -0.42, -0.24, -0.05]}, "conductivity_mass_in_electron_masses": {"300 K": [5.1, 5.2, 5.3, 6.8], "600 K": [9.6, 9.6, 9.8, 12], "900 K": [16, 16, 16, 19]}, "seebeck_mass_in_electron_masses": {"300 K": [4.2, 4.2, 4.2, 3.8], "600 K": [3.6, 3.6, 3.6, 3.2], "900 K": [3.1, 3.1, 3.1, 2.8]}, "highest_power_factor_over_relaxation_time_1e10_W_per_m_K2_s": {"300 K": 5.9, "600 K": 6.2, "900 K": 5.2}, "doping_at_that_power_factor_per_cm3": {"300 K": 4e+20, "600 K": 6e+20, "900 K": 9e+20}, "seebeck_coefficient_at_that_power_factor_microvolt_per_K": {"300 K": 174, "600 K": 198, "900 K": 200}, "gap_of_these_bands_eV": 3.89}, "ground_state": {"method": "r²SCAN", "program": "dft", "energy_above_hull_meV_per_atom": 0, "magnetic_order": "none"}, "notes_on_the_results": {"notes": ["The holes are so heavy that they may hop rather than move in bands, which the calculation assumes.", "The bands have a gap of 3.89 eV, against a gap of 3.89 eV without spin–orbit coupling.", "Within 0.3 eV of their top, the valence bands have maxima at Γ (one valley), at the zone-boundary point k = (0.5, 0.5, 0) (one valley, 0.11 eV lower), at the zone-boundary point k = (0.5, 0, 0) (one valley, 0.18 eV lower), at the zone-boundary point k = (0.5, 0.5, −0.5) (one valley, 0.19 eV lower) and further off at other points. Here k is in the reciprocal axes of the conventional cell. Valleys with a barrier of under 15 meV between them count as one. Where two bands cross, the interpolation can make the crossing look like a valley.", "The sums count the calculated bands' states within 1.2 eV of the band edges, with BoltzTraP2's limit on the Fermi function's argument (fd._FD_XMAX) set to 60. For the second set, our script finds the mean squared velocity at each energy in bins of 0.005 meV, on up to eight randomly shifted k-meshes.", "BoltzTraP2 interpolated the bands from 359 k-points that symmetry leaves distinct, and misses further points near the edges by about 1 meV. The crystal's lattice planes lie up to 9.2 Å apart, so each k-point near a band edge was put on a line of 12 across the zone, at right angles to those planes. As a check, the sums were repeated with lines of half as many, and with a Fourier series that is smoother from one line to the next, each time with other random shifts. That changes the given tables of Seebeck coefficients and conductivities by 5% or less, with a coefficient's size taken as at least 86 μV/K and at most 500."]}, "run_times": {"this_property": ["r²SCAN+SOC single point with band energies, 3 runs (30 atoms, 16 k-points): from 50 s (bands at 26 k-points) to 2.4 min (bands at 74 k-points) on 16 vCPUs (Intel Xeon), summing to 4.5 min.", "r²SCAN+SOC single point with band energies, 2 runs (30 atoms, 16 k-points): 2.6 min (bands at 124 k-points) and 7.5 min (bands at 123 k-points) on 16 vCPUs (Intel Xeon).", "BoltzTraP2, band interpolation and Boltzmann transport, 3 runs (30 atoms, 16 bands): from 15 s (359 irreducible k-points) to 21 s (259 irreducible k-points) on 4 vCPUs (AMD EPYC), summing to 51 s.", "BoltzTraP2, band interpolation and search for valleys (30 atoms, 16 bands, 118 irreducible k-points): 3 s on 4 vCPUs (AMD EPYC).", "Together these used 3.9 vCPU-hours."]}}